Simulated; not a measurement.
{"formula": "Mn3Fe", "space_group": "Pmmm", "property": "magnetic moments under pressure", "method": {"name": "r²SCAN, from cells of slightly less and more volume with the shape and atoms relaxed, at 0 K", "program": "dft", "known_error": "In our tests of r²SCAN on three strongly magnetic metals, the net moment's fall with pressure was within 12% of the measured one in two of them, but three times too small in YFe₂, and in 29 crystals whose d ln m/d ln V was 1 or more, another meta-GGA found no magnetic order in half, and typically differed by a factor of two in the rest."}, "notes": ["The remaining notes are on the crystal's structure and ground state.", "r²SCAN puts the magnetic metals Cr, Fe and Co too low in energy beside many of their compounds, so one that has been made can seem unstable, most of all where that element is among its competing phases.", "r²SCAN can give a metal moments that are too large, or that the real one lacks, and can choose the wrong order.", "r²SCAN's large moments on Mn made several metals' volumes over 5% too large in our tests."], "caution": "Some of these results are doubtful; see the notes after them.", "structure": {"cell": {"a": 2.854, "b": 3.25, "c": 5.704}, "sites": [["Mn", "1a", 0, 0, 0], ["Mn", "2t", 0.5, 0.5, 0.2575], ["Fe", "1c", 0, 0, 0.5]], "relaxed_in": "r²SCAN", "starting_structure": "a calculated one from the Materials Project"}, "values": {"log_moment_slope_with_log_volume": null, "hydrostatic_bulk_modulus_GPa": null}, "ground_state": {"method": "r²SCAN", "program": "dft", "energy_above_hull_meV_per_atom": 40, "magnetic_order": "ferrimagnetic"}, "notes_on_the_results": {"notes": ["Under pressure the cell's shape doesn't follow smoothly, so the numbers that follow may be far off, and don't count as results. With 2% less and more volume (steps of 0.02 in ln V), and the shape and atoms relaxed, in the same magnetic order, the pressure changes by +2.89 and −2.83 GPa, which is a bulk modulus of 143 GPa. Each 1% of volume changes a by 0.13%, b by 1.49% and c by −0.62%. The integral of the spin density's size, which is 3.40 μB per atom, changes by −1.49% when squeezed and by +1.76% when stretched, so d ln m/d ln V is 0.81. The net moment changes by −0.011 and +0.070 μB per formula unit.", "The remaining notes are on the crystal's structure and ground state.", "The crystal's relaxation moved far from the starting structure."]}, "run_times": {"this_property": ["r²SCAN relaxation in a fixed cell, 8 runs (4 atoms, 4,032 k-points, spin-polarised): from 18 s (1 step) to 34 s (3 steps) on 16 vCPUs (AMD EPYC), summing to 3.4 min."]}}